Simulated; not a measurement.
{"formula": "BiO(NO3)", "space_group": "Pcca", "property": "point defect", "of": {"defect": "S on O's site", "site": ["O", "4c", 0, 0.5067, 0.25]}, "method": {"name": "r²SCAN+rVV10 supercell at one k-point, searched from several starting structures in PBEsol, corrected for its size, and set against HSE06's band edges", "program": "VASP 6.6.1, with our DFT code for the band edges and the permittivity, and pydefect 0.10.1 for the correction"}, "notes": ["Charges from +2 to −2 were calculated, in a supercell of 96 atoms whose images lie 11.3 Å apart. There, at one mean-value k-point, away from Γ, VASP relaxed 22 defect structures with PBEsol, and then, with r²SCAN+rVV10, the best at each charge that the defect held. A relaxation stops, often at its first step in the second functional, once it is predicted to gain under 4 meV more in the first or 8 meV in the second, and that gain is counted. One that runs out of steps may have up to 50 meV left. The size correction (after Kumagai and Oba) uses a static permittivity of 11 to 44 by axis. Of three sites it is on the one that is lowest at a charge of 0, by 0.21 and 0.95 eV in PBEsol. Its other charges were started only there, and on another site its levels may differ.", "An electron that might trap itself beside it wasn't sought. Only the nearest neighbours are listed, so longer bonds may be left out.", "The remaining notes are on the crystal's structure and ground state.", "Without spin–orbit coupling, a wide gap in r²SCAN+rVV10 of an oxide of Bi is typically within about 10% of the measured edge of absorption.", "With spin–orbit coupling a gap in r²SCAN+rVV10 is usually too narrow, so it needn't be nearer the real one than the gap without."], "caution": "Some of these results are doubtful; see the notes after them.", "structure": {"cell": {"a": 5.63, "b": 9.223, "c": 5.646}, "sites": [["Bi", "4c", 0, 0.1321, 0.25], ["N", "4c", 0, 0.6366, 0.25], ["O", "4c", 0, 0.5067, 0.25], ["O", "4d", 0.25, 0, 0.0141], ["O", "8f", 0.1351, 0.2896, 0.8878]], "relaxed_in": "r²SCAN+rVV10", "starting_structure": "a guess, made by putting other elements into another crystal's structure, and relaxing or resizing it with learned potentials"}, "values": {"stable_charges": null, "transition_levels": null, "formation_energy_with_fermi_level_at_valence_band_top_eV": null, "formation_energy_with_fermi_level_in_mid_gap_eV": null}, "ground_state": {"method": "r²SCAN+rVV10", "program": "our DFT code", "energy_above_hull_meV_per_atom": 0, "magnetic_order": "none"}, "notes_on_the_results": {"notes": ["The band edges are HSE06's, by our DFT code, 4.1 eV apart. Aligned by the mean electrostatic potential, HSE06's valence-band top lies 0.66 eV below r²SCAN+rVV10's, and its conduction-band bottom 0.40 eV above r²SCAN+rVV10's, whose gap is 3.03 eV with the supercell's settings. These values leave out spin–orbit coupling, which narrows the ground state's gap by 0.60 eV. Unless it is said below, a deep level stays put while those edges move, so its depth changes by that edge's shift.", "The defect's levels aren't settled, since at a charge of +1 a run didn't finish or didn't settle.", "The study goes on without counting those runs of the defect, so none of the numbers below is settled. As the Fermi level rises through the gap, the defect's charge goes from +2 to +1, then 0, then −1. (+2/+1) lies 1.39 eV above the valence-band top and 2.70 eV below the conduction-band bottom. (+1/0) lies 1.47 eV above the valence-band top and 2.63 eV below the conduction-band bottom. (0/−1) lies 3.47 eV above the valence-band top and 0.63 eV below the conduction-band bottom.", "At a charge of 0, it has 1 N at 1.57 Å, where O had 1 N at 1.20 Å, and lies 0.3 Å off the site. At a charge of −1, with one unpaired electron and 65% of the atoms' spin on one N and one S, it has 1 N at 1.60 Å, where O had 1 N at 1.20 Å. At a charge of +1, with one unpaired electron and 65% of the atoms' spin on one S, it has 1 N at 1.60 Å, where O had 1 N at 1.20 Å. At a charge of +2, it has 1 N at 1.69 Å and 2 O at 1.93 to 2.05 Å, where O had 1 N at 1.20 Å, and lies 0.3 Å off the site, and 2 O atoms have moved 1.0 Å towards the defect's site.", "Formation energy, not settled: 8.61 eV with the Fermi level in mid-gap (5.75 eV at the valence-band top and 7.98 eV at the conduction-band bottom), with chemical potentials, counted from the elements at 0 K, of −6.55 eV for S and −0.16 eV for O, in equilibrium with N₂ gas at 1000 K and 1 bar, solid Bi₅O₇(NO₃) from the Materials Project and solid Bi₂O₂(SO₄) from OQMD. By these energies the crystal can't form from N₂ and O₂ at 1000 K and 1 bar (−1.03 eV for N and −1.10 eV for O), so the growth that needs the least of those gases is taken, whether or not it is the best.", "At a charge of +1 the defect can capture an electron from the conduction-band bottom, which frees 2.63 eV. Its luminescence isn't settled, since its levels aren't, so these numbers are only for information. The atoms then move, by 4.8 amu^½ Å in mass-weighted distance, and give 1.01 eV to phonons, so the emission peaks at 1.62 eV. Of that relaxation, 0.37 eV is the correction for the cell's size, mostly for the ions' polarisation beyond it. The motion and its forces are only those within the cell. By the forces that set off that motion, the phonons' mean energy is 76 meV, and so the Huang–Rhys factor is 13. That makes the band 0.65 eV wide at half its height in the cold, and 0.69 eV at 300 K. The two states' parabolas cross 0.65 eV up, which is the classical barrier to capture without light. Any error in HSE06's gap passes into these energies.", "At a charge of +1 at least one starting structure didn't settle, or rearranged the whole cell, and is left out."], "on_the_method": {"known_error": "This sort of defect wasn't checked systematically, but donors' levels deeper than 0.1 eV were 0.4 eV from measured ones on average, and anion vacancies' 0.6 eV; formation energies were 0.5 eV off for Schottky and Frenkel pairs, nearly all in halides, and a like calculation of neutral oxygen vacancies was 0.8 eV off."}}, "run_times": {"this_property": ["Our DFT code, r²SCAN single point (24 atoms, 36 k-points): 14 s on 4 vCPUs (AMD EPYC).", "Our DFT code, r²SCAN single point (24 atoms, 150 k-points): 9 s on 16 vCPUs (AMD EPYC).", "Our DFT code, r²SCAN single point with band energies, 3 runs (24 atoms, 36 k-points): from 8 s (bands at 50 k-points) to 10 s (bands at 44 k-points) on 16 vCPUs (AMD EPYC), summing to 28 s.", "Our DFT code, HSE06 single point with band energies, 2 runs (24 atoms, 18 k-points): 50 s (bands at 1 k-point) and 61 s (bands at 3 k-points) on 16 vCPUs (Intel Xeon).", "Our DFT code, r²SCAN single point with band energies (24 atoms, 64 k-points, bands at 4 k-points): 25 s on 4 vCPUs (Intel Xeon).", "Our DFT code, r²SCAN DFPT Γ-point phonons, permittivity and Born charges with their ground state (24 atoms, 36 k-points, further k-points of its own for the field's response): 1.8 min on 16 vCPUs (Intel Xeon).", "Our DFT code, r²SCAN DFPT Γ-point phonons with their ground state (24 atoms, 120 k-points): 2.4 min on 16 vCPUs (Intel Xeon).", "pydefect, finite-size charge corrections, 20 runs: 2 to 3 s each on 4 vCPUs, summing to 43 s.", "Its runs, timed or not, include those on the perfect crystal, and any on an element, but not those behind its hull of competing phases."]}}